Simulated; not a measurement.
{"formula": "CoPSe", "space_group": "P2_1/c", "property": "Seebeck coefficient against doping and temperature", "of": {"carriers": "electrons"}, "method": {"name": "Boltzmann equation at a constant relaxation time, on HSE06's bands with spin–orbit coupling, as our own script fitted them to its levels and r²SCAN's", "program": "The DFT code and BoltzTraP2 26.3.1", "known_error": "In our tests on 16 doped crystals with gaps under 1 eV in r²SCAN, it missed 66 measured coefficients by 20 μV/K in the median, and nine in ten by under 70."}, "notes": ["BoltzTraP2 interpolated the bands from 521 k-points that symmetry leaves distinct, and misses further points near the edges by about 2 meV.", "Each mass is that of one parabolic band with as many electrons and the same conductivity or Seebeck coefficient. Those are of the electrons alone, and count the undoped crystal's own among them.", "The values without an axis are for grains of all orientations side by side. In so low a symmetry the axes are the conductivity's principal ones, which are found anew at each doping and temperature.", "While one sign of carrier conducts, the coefficient depends on how the relaxation time changes with energy, and not on its length. The second set of values has scattering in proportion to the density of states, which in doped crystals missed measurements by more, nearly always falling short, and sometimes had the wrong sign.", "Doping only moves the Fermi level in the static crystal's bands, which is crude at 10²¹ per cm³. Phonon drag and polarons are left out, and whether the crystal can be so doped or so heated isn't calculated."], "caution": "Some of these results are doubtful; see the notes after them.", "structure": {"cell": {"a": 5.786, "b": 5.572, "c": 5.731, "beta": 104.89}, "sites": [["Co", "4e", 0.2349, 0.0142, 0.2462], ["P", "4e", 0.1357, 0.1251, 0.8602], ["Se", "4e", 0.3453, 0.6244, 0.1564]], "relaxed_in": "r²SCAN", "starting_structure": "a calculated one from the Alexandria database"}, "values": {"net_doping_per_cm3": [1e+18, 1e+19, 1e+20, 1e+21], "seebeck_coefficient_microvolt_per_K": {"300 K": [-563, -367, -191, -85], "600 K": [-697, -500, -309, -152], "900 K": [-278, -565, -380, -202]}, "seebeck_coefficient_with_scattering_by_density_of_states_microvolt_per_K": {"300 K": [-492, -296, -122, -14], "600 K": [-593, -399, -209, -60], "900 K": [376, -406, -275, -109]}, "seebeck_coefficient_by_axis_microvolt_per_K": {"best conducting": {"300 K": [-559, -363, -189, -87], "600 K": [-695, -498, -307, -148], "900 K": [-315, -560, -372, -192]}, "second": {"300 K": [-569, -373, -194, -83], "600 K": [-697, -500, -308, -151], "900 K": [-22, -570, -380, -202]}, "third": {"300 K": [-563, -368, -194, -84], "600 K": [-701, -506, -315, -167], "900 K": [-467, -572, -398, -224]}}, "conductivity_over_relaxation_time_1e18_per_ohm_m_s": {"300 K": [0.029, 0.29, 2.7, 26], "600 K": [0.026, 0.26, 2.6, 23], "900 K": [0.04, 0.23, 2.3, 21]}, "conductivity_over_relaxation_time_by_axis_1e18_per_ohm_m_s": {"best conducting": {"300 K": [0.045, 0.44, 4.2, 41], "600 K": [0.04, 0.4, 3.9, 36], "900 K": [0.058, 0.35, 3.4, 31]}, "second": {"300 K": [0.026, 0.26, 2.6, 24], "600 K": [0.024, 0.24, 2.4, 22], "900 K": [0.032, 0.21, 2.1, 20]}, "third": {"300 K": [0.015, 0.15, 1.5, 13], "600 K": [0.014, 0.14, 1.4, 13], "900 K": [0.031, 0.13, 1.3, 13]}}, "undoped_seebeck_coefficient_microvolt_per_K": {"600 K": 401, "900 K": 279}, "undoped_seebeck_coefficient_with_scattering_by_density_of_states_microvolt_per_K": {"600 K": 751, "900 K": 526}, "undoped_seebeck_coefficient_by_axis_microvolt_per_K": {"best conducting": {"600 K": 371, "900 K": 272}, "second": {"600 K": 611, "900 K": 404}, "third": {"600 K": 92, "900 K": 69}}, "undoped_conductivity_over_relaxation_time_1e18_per_ohm_m_s": {"600 K": 0.0011, "900 K": 0.044}, "undoped_conductivity_over_relaxation_time_by_axis_1e18_per_ohm_m_s": {"best conducting": {"600 K": 0.0016, "900 K": 0.061}, "second": {"600 K": 0.0012, "900 K": 0.046}, "third": {"600 K": 0.00065, "900 K": 0.025}}, "undoped_carriers_of_each_sign_per_cm3": {"600 K": 1.1e+16, "900 K": 4.7e+17}, "fermi_level_above_the_conduction_band_bottom_eV": {"300 K": [-0.1, -0.04, 0.03, 0.17], "600 K": [-0.27, -0.15, -0.03, 0.13], "900 K": [-0.46, -0.3, -0.12, 0.09]}, "conductivity_mass_in_electron_masses": {"300 K": [0.98, 0.99, 1.0, 1.1], "600 K": [1.1, 1.1, 1.1, 1.2], "900 K": [1.2, 1.2, 1.2, 1.3]}, "seebeck_mass_in_electron_masses": {"300 K": [1.7, 1.7, 1.9, 3.0], "600 K": [2.4, 2.4, 2.5, 3.1], "900 K": [2.9, 2.9, 3.0, 3.2]}, "highest_power_factor_over_relaxation_time_1e10_W_per_m_K2_s": {"300 K": 19, "600 K": 55, "900 K": 86}, "doping_at_that_power_factor_per_cm3": {"300 K": 1e+21, "600 K": 1e+21, "900 K": 1e+21}, "seebeck_coefficient_at_that_power_factor_microvolt_per_K": {"300 K": -85, "600 K": -152, "900 K": -202}, "with_a_coefficient_of_at_least_100_microvolt_per_K": {"highest_power_factor_over_relaxation_time_1e10_W_per_m_K2_s": {"300 K": 17}, "doping_at_that_power_factor_per_cm3": {"300 K": 6e+20}, "seebeck_coefficient_at_that_power_factor_microvolt_per_K": {"300 K": -101}}, "gap_of_these_bands_eV": 0.92}, "ground_state": {"method": "r²SCAN", "program": "dft", "energy_above_hull_meV_per_atom": 0, "magnetic_order": "none"}, "notes_on_the_results": {"notes": ["The bands are r²SCAN's, corrected by a fit to HSE06's own levels at 52 k-points. Near the edges the fit misses a point that is left out of it by about 19 meV, on average.", "The bands have a gap of 0.92 eV, against a gap of 0.29 eV in r²SCAN with spin–orbit coupling. HSE06 was made self-consistent on a thin k-mesh, which can widen a narrow gap by about 0.05 eV.", "Within 0.3 eV of their bottom, the conduction bands have minima at the zone-boundary point k = (0.5, 0.5, −0.5) (one valley), at the zone-boundary point k = (0.5, 0.5, −0.5) (one valley, 0.05 eV higher), at a point near k = (0.5, 0.42, 0) (2 valleys, 0.13 eV higher), at a point near k = (0.24, 0, 0.11) (2 valleys, 0.14 eV higher) and further off at other points. Here k is in the reciprocal axes of the conventional cell. Near the conduction band's bottom the fit misses one of HSE06's own levels by 31 meV, so a valley there may be only the fit's, and the electrons' masses and coefficients may be well off. Valleys with a barrier of under 15 meV between them count as one.", "The undoped crystal's own electrons and holes change the coefficient by 10 μV/K or more up to 10¹⁹ per cm³ at 900 K, and the second set's often at heavier doping and lower temperature too. Those values hang on the gap, and on giving electrons and holes the same relaxation time.", "The undoped values hang on the gap, and the coefficient above all on the assumption that electrons and holes have the same relaxation time. At 600 K they hold only for a perfect crystal, since a real one's defects can outnumber so few carriers. At 300 K the gap is too wide for the sums to give them.", "The highest power factor is sought among the dopings of 10¹⁷ to 10²¹ per cm³ that give the coefficient the carriers' own sign, and leave the Fermi level within 0.5 eV of the gap. At 300, 600 and 900 K it is still rising at one of those limits. At 300 K its coefficient is under 100 μV/K in size, so the carriers' own conduction of heat would leave a poor thermoelectric.", "The remaining notes are on the crystal's structure and ground state.", "In r²SCAN, a gap as narrow as this crystal's is often half the real one, or less."]}, "run_times": {"this_property": ["r²SCAN+SOC single point with band energies, 10 runs (12 atoms, 96 k-points): from 15 s to 51 s (both of those: bands at 74 k-points) on 16 vCPUs, summing to 6.2 min.", "Gaussian-process model of a hybrid's correction to the bands, 4 runs: 2 s each on 4 vCPUs (AMD EPYC), summing to 8 s.", "HSE06+SOC single point with band energies, 4 runs (12 atoms, 3×3×3 k-mesh, light settings): from 1.9 min (bands at 9 k-points) to 2.9 min (bands at 12 k-points) on 16 vCPUs (Intel Xeon), summing to 9.4 min.", "BoltzTraP2, band interpolation and Boltzmann transport (12 atoms, 10 bands, 521 irreducible k-points): 7 s on 4 vCPUs (AMD EPYC).", "BoltzTraP2, band interpolation and search for valleys (12 atoms, 10 bands, 521 irreducible k-points): 5 s on 4 vCPUs (AMD EPYC).", "Together these used 4.2 vCPU-hours."]}}